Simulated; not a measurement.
{"material": "Cmcm HfGe₂(001) on Fddd TiSi₂(111)", "family": "joints between two conductors", "design": {"substrate": "TiSi2", "film": "HfGe2", "fit": 1}, "method": "One abrupt interface between two stoichiometric slabs in vacuum, at 0 K, with the film strained to the substrate. Indices are on the axes of each space group's standard setting. Each crystal was relaxed beforehand in r²SCAN+rVV10 in VASP. The learned potential PET-MAD ranked its faces and endings, and with D3 chose the arrangement, and but for magnetic metals and some other magnets set the film's thinning and inner displacements and each slab's far face, which DFT holds as they are. r²SCAN+rVV10 in our DFT code (PAW, 480 eV, dipole correction) relaxed up to 6 Å on each side of the interface, and the same atoms of each slab alone, for up to three pairs of endings. The values are those of the pair with the highest work of separation less the cost of its two cuts, which is the potential's less what the bare slabs gain in DFT.", "check_against_measurements": {"summary": "The works were compared with published values for 30 pairs. The 6 pairs of solid elements, whose values rest on estimated surface energies, were 0.27 J/m² off (root mean square), but the 24 of a metal on a carbide, nitride or boride, mostly measured as liquid drops and then raised by 28% (the median by which the solid metals' calculated surface energies exceed their liquids' measured surface tensions), were 1.3 J/m² too high on average, and their differences hardly beat predicting none (1.15 against 1.26 J/m²). The work functions of 41 faces, nearly all of elements, were 0.31 eV off, and 0.11 eV too low on average. Works between other compounds, and the distance, are unchecked. About a fifth of the library was added after this comparison: most of its magnets, ordered alloys and semimetals, every crystal of over 24 atoms, and those with Pr, Nd or a noble gas.", "properties": {"work of separation": {"bar": "missed, with an error in a change of 1.18 J/m², against a bar of 0.45 and 1.44 for predicting no change", "least_change_taken_as_resolved": "1.45 J/m²"}, "contact potential": {"bar": "missed, with an error in a change of 0.41 eV, against a bar of 0.30 and 0.82 for predicting no change", "least_change_taken_as_resolved": "0.45 eV"}}}, "warnings": ["Nothing tests how far the two crystals would react in time, or whether this interface could be grown. Other faces, endings or oxygen contents can give very different values."], "caution": "Some of these results are doubtful; see the notes after them.", "substrate": {"formula": "TiSi2", "space_group": "Fddd", "lattice_lengths_A": [4.777, 8.226, 8.508], "face": "(111)", "cells_in_the_ending": 1, "outer_planes_before_relaxing": "Si, Si at 0.9 Å, Ti at 1.3 Å, Ti at 2.2 Å (the cut goes through a plane of Si₂, and leaves it partly filled, with Si)", "on_the_relaxed_bare_face": "each element's outermost atom lies at a depth of 0.0 Å for Si and 1.0 Å for Ti", "bare_work_function_eV": 4.58}, "film": {"formula": "HfGe2", "space_group": "Cmcm", "lattice_lengths_A": [3.78, 14.938, 3.733], "face": "(001)", "cells_in_the_ending": 1, "outer_planes_before_relaxing": "HfGe₂, HfGe₂ at 1.9 Å", "on_the_relaxed_bare_face": "each element's outermost atom lies at a depth of 0.0 Å for Ge and 0.3 Å for Hf", "note": "The lattice lengths are the unstrained crystal's, and the bare levels the strained film's.", "bare_work_function_eV": 4.4}, "fit": "3 cells of HfGe₂(001) on 4 of TiSi₂(111), with [3-10] along [1-21], in 90.0 Å² and 159 atoms; the film is strained by +4.2% and +2.0% in the plane and −1.9% along its normal", "values": {"work_of_separation_J_per_m2": 1.81, "shortest_distance_across_A": 2.4, "contact_potential_eV": -0.18}, "standard_errors": {}, "definitions": {"work_of_separation_J_per_m2": "The energy to part the interface into two relaxed slabs, with the film still strained.", "shortest_distance_across_A": "The shortest distance between an atom of the substrate and one of the film.", "contact_potential_eV": "The film's work function less the substrate's, on the bare faces that join."}, "search": ["the learned potential PET-MAD, with D3's dispersion, relaxed 32 placings, and has a work of separation of 2.25 J/m² for this one", "TiSi₂ ends, before relaxing and in one cell of its face, in Si, Si at 0.9 Å, Ti at 1.3 Å, Ti at 2.2 Å (the cut goes through a plane of Si₂, and leaves it partly filled, with Si)", "HfGe₂ ends, before relaxing and in one cell of its face, in HfGe₂, HfGe₂ at 1.9 Å"], "other_endings": [], "bonding": "shortest distance across 2.40 Å (Ge–Si, the film's atom first); contacts within 1.17 times their covalent radii and 0.7 Å of both atoms' shortest: Ge–Si 8.9 per nm² at 2.40–2.60 Å, Hf–Si 7.8 per nm² at 2.53–3.12 Å, Ge–Ti 6.7 per nm² at 2.61–2.95 Å, Hf–Ti 1.1 per nm² at 3.15 Å", "structure": {"cell_A": [[8.313, -4.729, 0.0], [2.399, 9.458, 0.0], [0.0, 0.0, 40.32]], "symbols": "Si Si Ti Ti Si Si Si Si Ti Ti Si Si Si Si Ti Ti Si Si Si Si Ti Ti Si Si Si Si Ti Ti Si Si Si Si Ti Ti Si Si Si Si Ti Ti Si Si Si Si Ti Ti Si Si Si Si Ti Ti Si Si Si Si Ti Ti Si Si Si Si Ti Ti Si Si Si Si Ti Ti Si Si Si Si Ti Ti Si Si Si Si Ti Ti Si Si Si Si Ti Ti Si Si Si Si Ti Ti Si Si Hf Ge Ge Hf Ge Ge Hf Ge Ge Hf Ge Ge Hf Ge Ge Hf Ge Ge Hf Ge Ge Hf Ge Ge Hf Ge Ge Hf Ge Ge Hf Ge Ge Hf Ge Ge Hf Ge Ge Hf Ge Ge Hf Ge Ge Hf Ge Ge Hf Ge Ge Hf Ge Ge Hf Ge Ge Hf Ge Ge Hf Ge Ge", "substrate_atoms": 96, "positions_from_the_learned_potential_A": [[2.39, -0.76, 6.83], [4.89, 2.03, 7.41], [1.26, 4.31, 7.75], [2.44, 1.54, 8.55], [3.68, 3.76, 9.16], [4.85, 0.94, 9.89], [1.22, 3.17, 10.17], [2.37, 0.41, 11.14], [3.63, 2.58, 11.45], [1.24, 4.51, 12.36], [1.26, 1.99, 12.68], [3.64, 3.9, 13.61], [3.58, 1.4, 13.89], [1.2, 3.32, 14.82], [1.22, 0.79, 15.14], [3.6, 2.72, 16.05], [3.62, 0.14, 16.26], [1.27, 2.12, 17.3], [2.37, 4.38, 17.58], [3.58, 1.47, 18.19], [4.77, 3.73, 18.97], [1.23, 0.95, 19.78], [2.07, 3.35, 20.0], [3.68, 1.66, 20.41], [3.59, 3.97, 6.83], [6.09, 6.76, 7.41], [2.46, 9.04, 7.75], [3.64, 6.27, 8.55], [2.48, -0.97, 9.16], [6.04, 5.67, 9.89], [2.42, 7.9, 10.17], [3.57, 5.14, 11.14], [4.83, 7.31, 11.45], [2.44, 9.24, 12.36], [2.46, 6.72, 12.68], [2.44, -0.83, 13.61], [4.78, 6.13, 13.89], [2.4, 8.04, 14.82], [2.42, 5.52, 15.14], [4.79, 7.43, 16.07], [4.83, 4.91, 16.39], [2.47, 6.86, 17.32], [1.18, -0.37, 17.59], [4.76, 6.26, 18.5], [3.61, -0.96, 18.99], [2.34, 5.77, 19.74], [3.66, 7.9, 19.96], [4.51, 5.28, 21.12], [7.15, -0.76, 6.83], [9.65, 2.03, 7.41], [6.02, 4.31, 7.75], [7.19, 1.54, 8.55], [8.44, 3.76, 9.16], [9.6, 0.94, 9.89], [5.97, 3.17, 10.17], [7.13, 0.41, 11.14], [8.39, 2.58, 11.45], [6.0, 4.51, 12.36], [6.02, 1.99, 12.68], [8.4, 3.9, 13.61], [8.33, 1.4, 13.89], [5.96, 3.32, 14.82], [5.98, 0.79, 15.14], [8.35, 2.72, 16.06], [8.4, 0.21, 16.36], [6.04, 2.14, 17.34], [7.13, 4.35, 17.58], [8.34, 1.54, 18.51], [9.56, 3.76, 18.86], [6.04, 0.81, 19.86], [7.15, 3.06, 20.05], [8.23, -0.19, 21.1], [8.35, 3.97, 6.83], [8.45, -2.7, 7.41], [4.82, -0.42, 7.75], [5.99, -3.19, 8.55], [7.24, -0.97, 9.16], [8.4, -3.79, 9.89], [4.78, -1.56, 10.17], [8.33, 5.14, 11.14], [7.19, -2.15, 11.45], [4.8, -0.22, 12.36], [4.82, -2.74, 12.68], [7.2, -0.83, 13.61], [7.13, -3.33, 13.89], [4.76, -1.41, 14.82], [7.18, 5.52, 15.14], [7.15, -2.01, 16.05], [9.59, 4.89, 16.35], [4.79, -2.6, 17.35], [5.9, -0.35, 17.58], [7.17, -3.23, 18.36], [8.29, -0.98, 18.72], [7.09, 5.58, 19.75], [6.02, -1.72, 19.9], [7.16, -3.81, 20.7], [2.44, 8.24, 33.09], [6.19, -0.72, 33.49], [8.11, 4.76, 33.36], [4.82, -2.56, 31.59], [9.26, 2.07, 31.35], [7.45, -3.8, 31.62], [2.4, 8.37, 29.6], [6.35, -1.21, 29.62], [8.07, 4.84, 29.66], [4.84, -2.62, 27.8], [9.24, 2.12, 27.8], [7.47, -3.83, 27.8], [2.42, 8.35, 25.98], [6.37, -1.17, 25.97], [8.09, 4.83, 25.95], [4.84, -2.55, 24.18], [9.27, 2.19, 24.22], [7.44, -3.8, 24.01], [2.4, 8.3, 22.32], [6.12, -0.85, 22.26], [7.99, 4.45, 22.06], [3.62, 0.35, 33.09], [1.44, 5.58, 33.49], [0.97, 1.61, 33.36], [8.39, -0.98, 31.59], [2.12, -1.08, 31.35], [2.7, 2.51, 31.62], [3.57, 0.48, 29.6], [1.61, 5.09, 29.62], [0.93, 1.69, 29.66], [8.41, -1.05, 27.8], [2.1, -1.04, 27.8], [2.72, 2.48, 27.8], [3.5, 0.4, 25.98], [1.6, 5.14, 25.96], [0.91, 1.66, 25.89], [8.42, -0.98, 24.03], [4.47, 8.16, 24.05], [2.74, 2.49, 24.05], [3.56, 0.29, 22.53], [1.8, 5.51, 22.25], [0.88, 1.74, 22.24], [7.19, 1.93, 33.09], [5.01, 7.16, 33.49], [4.54, 3.18, 33.36], [3.65, 5.32, 31.59], [5.69, 0.49, 31.35], [6.28, 4.08, 31.62], [7.14, 2.06, 29.6], [5.18, 6.67, 29.62], [4.5, 3.26, 29.66], [3.67, 5.26, 27.8], [5.67, 0.54, 27.8], [6.29, 4.05, 27.8], [7.16, 2.05, 26.01], [5.16, 6.73, 25.98], [4.51, 3.23, 25.94], [3.7, 5.26, 24.17], [5.61, 0.59, 24.3], [6.33, 4.14, 24.1], [7.2, 1.87, 22.58], [6.06, 7.18, 21.54], [4.72, 3.06, 22.21]], "relaxed_positions_A": [[2.39, -0.76, 6.83], [4.89, 2.03, 7.41], [1.26, 4.31, 7.75], [2.44, 1.54, 8.55], [3.68, 3.76, 9.16], [4.85, 0.94, 9.89], [1.22, 3.17, 10.17], [2.37, 0.41, 11.14], [3.63, 2.58, 11.45], [1.24, 4.51, 12.36], [1.26, 1.99, 12.68], [3.64, 3.9, 13.61], [3.58, 1.4, 13.89], [1.2, 3.32, 14.82], [1.22, 0.79, 15.14], [3.57, 2.72, 16.06], [3.62, 0.14, 16.27], [1.25, 2.13, 17.32], [2.35, 4.38, 17.6], [3.53, 1.47, 18.2], [4.72, 3.73, 19.02], [1.22, 0.93, 19.81], [2.12, 3.31, 19.98], [3.76, 1.62, 20.44], [3.59, 3.97, 6.83], [6.09, 6.76, 7.41], [2.46, 9.04, 7.75], [3.64, 6.27, 8.55], [2.48, -0.97, 9.16], [6.04, 5.67, 9.89], [2.42, 7.9, 10.17], [3.57, 5.14, 11.14], [4.83, 7.31, 11.45], [2.44, 9.24, 12.36], [2.46, 6.72, 12.68], [2.44, -0.83, 13.61], [4.78, 6.13, 13.89], [2.4, 8.04, 14.82], [2.42, 5.52, 15.14], [4.77, 7.43, 16.08], [4.81, 4.91, 16.41], [2.43, 6.87, 17.32], [1.17, -0.38, 17.61], [4.75, 6.26, 18.54], [3.6, -0.96, 19.04], [2.27, 5.76, 19.78], [3.63, 7.88, 19.99], [4.43, 5.21, 21.19], [7.15, -0.76, 6.83], [9.65, 2.03, 7.41], [6.02, 4.31, 7.75], [7.19, 1.54, 8.55], [8.44, 3.76, 9.16], [9.6, 0.94, 9.89], [5.97, 3.17, 10.17], [7.13, 0.41, 11.14], [8.39, 2.58, 11.45], [6.0, 4.51, 12.36], [6.02, 1.99, 12.68], [8.4, 3.9, 13.61], [8.33, 1.4, 13.89], [5.96, 3.32, 14.82], [5.98, 0.79, 15.14], [8.33, 2.72, 16.08], [8.37, 0.2, 16.37], [6.01, 2.13, 17.35], [7.13, 4.35, 17.62], [8.31, 1.54, 18.52], [9.53, 3.75, 18.88], [6.1, 0.77, 19.9], [7.14, 3.06, 20.1], [8.3, -0.3, 21.21], [8.35, 3.97, 6.83], [8.45, -2.7, 7.41], [4.82, -0.42, 7.75], [5.99, -3.19, 8.55], [7.24, -0.97, 9.16], [8.4, -3.79, 9.89], [4.78, -1.56, 10.17], [8.33, 5.14, 11.14], [7.19, -2.15, 11.45], [4.8, -0.22, 12.36], [4.82, -2.74, 12.68], [7.2, -0.83, 13.61], [7.13, -3.33, 13.89], [4.76, -1.41, 14.82], [7.18, 5.52, 15.14], [7.14, -2.01, 16.06], [9.58, 4.9, 16.35], [4.76, -2.58, 17.35], [5.91, -0.35, 17.59], [7.18, -3.23, 18.38], [8.26, -0.98, 18.77], [7.08, 5.58, 19.82], [6.01, -1.74, 19.94], [7.16, -3.78, 20.71], [2.48, 8.24, 33.17], [6.22, -0.72, 33.57], [8.14, 4.76, 33.43], [4.85, -2.56, 31.66], [9.29, 2.07, 31.43], [7.48, -3.8, 31.7], [2.43, 8.37, 29.67], [6.39, -1.21, 29.7], [8.11, 4.84, 29.74], [4.87, -2.62, 27.88], [9.27, 2.12, 27.88], [7.5, -3.83, 27.87], [2.46, 8.33, 26.07], [6.39, -1.18, 26.03], [8.12, 4.83, 26.03], [4.89, -2.58, 24.2], [9.29, 2.19, 24.29], [7.5, -3.82, 24.12], [2.45, 8.29, 22.36], [6.13, -0.84, 22.32], [8.04, 4.43, 22.12], [3.65, 0.35, 33.17], [1.48, 5.58, 33.57], [1.0, 1.61, 33.43], [8.42, -0.98, 31.66], [2.15, -1.08, 31.43], [2.74, 2.51, 31.7], [3.6, 0.48, 29.67], [1.65, 5.09, 29.7], [0.97, 1.69, 29.74], [8.44, -1.05, 27.88], [2.13, -1.04, 27.88], [2.76, 2.48, 27.87], [3.56, 0.4, 26.06], [1.62, 5.14, 26.03], [0.94, 1.67, 25.98], [8.45, -1.0, 24.1], [4.49, 8.22, 24.17], [2.75, 2.48, 24.15], [3.58, 0.31, 22.59], [1.83, 5.48, 22.33], [0.92, 1.69, 22.31], [7.22, 1.93, 33.17], [5.05, 7.16, 33.57], [4.57, 3.18, 33.43], [3.68, 5.32, 31.66], [5.72, 0.49, 31.43], [6.31, 4.08, 31.7], [7.17, 2.06, 29.67], [5.22, 6.67, 29.7], [4.54, 3.27, 29.74], [3.7, 5.26, 27.88], [5.7, 0.54, 27.88], [6.33, 4.05, 27.87], [7.2, 2.05, 26.09], [5.21, 6.71, 26.02], [4.53, 3.23, 26.04], [3.73, 5.22, 24.23], [5.66, 0.59, 24.37], [6.37, 4.08, 24.2], [7.24, 1.86, 22.62], [5.89, 7.16, 21.66], [4.73, 3.06, 22.34]], "largest_force_eV_per_A": 0.046}, "notes_on_the_results": {"warnings": ["The joined cell has rearranged, moving an atom of Si in TiSi₂ by 1.5 Å, and another search could end elsewhere."]}, "run_times": ["structure search with the learned potential PET-MAD and D3 (159 atoms): 270 s on 16 vCPUs (Intel Xeon).", "r²SCAN+rVV10 relaxation of a slab in our DFT code, 3 runs (63 to 159 atoms): 52 to 380 s each on 16 vCPUs (AMD EPYC).", "r²SCAN+rVV10 single point of a slab in our DFT code, 3 runs (63 to 159 atoms): 77 to 355 s each on 16 vCPUs (AMD EPYC)."]}